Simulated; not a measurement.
{"formula": "AmAt3", "space_group": "R-3", "property": "relaxed structure and formation energy", "method": {"name": "r²SCAN+rVV10", "program": "dft", "known_error": "On compounds of Pa to Cm in our tests, with or without rVV10, it missed over 50 measured formation enthalpies by 0.07 to 0.08 eV per atom and 147 volumes by 2.2% on average."}, "notes": ["DFT took every step of the relaxation. No distortion of lower symmetry was looked for, except any that an order of spins or orbitals brings, so the crystal may be unstable against one.", "The values with spin–orbit coupling rest on a further run, with no atom moved and the spins started along c. All the others leave it out. With Pa to Cm we haven't tested the coupling's effect on the formation energy against measurement, and it can differ much between functionals and between programs.", "The hull is built from a list of measured and predicted phases of these elements, in the same method. Most of those were relaxed by a learned potential and then loosely by DFT, which in a few left the potential's cell as it was.", "The density takes Am's mass number as 243.", "The states at the Fermi level are averaged over about 0.1 eV.", "Nearly all the compounds of Am and At from which the hull is built are copies of like elements' compounds, so a missing competing phase is likelier than usual.", "Spin–orbit coupling, left out unless a result names it, is strong in At. In our r²SCAN tests it raised four astatides' formation energies by 0.2 eV per At atom, lowered KAtF₄'s by as much, and narrowed the astatides' gaps by up to 0.9 eV.", "A partly filled 5f shell has several states in r²SCAN, and a calculation can end in one that is up to 0.1 eV per atom above the lowest, with another gap and another ranking of the magnetic orders. In our tests, r²SCAN's volumes for metals with moments on americium ran from 4 to 15% too large. In our tests against measurement, r²SCAN bound trivalent americium too weakly, by about 0.8 eV for each Am atom, and tetravalent by 0.4. So it can make americium divalent where it really isn't.", "The moments on americium are the spins alone, without the orbital moment. In trivalent americium, the usual kind, the orbital moment cancels the spin, so americium may really have no moment.", "DFT can miss strong correlation in the 5f bands of americium, so the real states at the Fermi level may be quite different.", "r²SCAN+rVV10 can give a metal moments that are too large, or that the real one lacks, and can choose the wrong order."], "caution": "Some of these results are doubtful; see the notes after them.", "structure": {"cell": {"a": 7.704, "c": 21.676}, "sites": [["Am", "6c", 0, 0, 0.1661], ["At", "18f", 0.0015, 0.3396, 0.4117]], "relaxed_in": "r²SCAN+rVV10", "before_relaxation": {"source": "a guess, made by putting other elements into another crystal's structure, with its cell estimated from like compounds, by learned potentials and a fit to DFT's volumes", "space_group": "R-3", "cell": {"a": 7.824, "c": 22.145}, "sites": [["Am", "6c", 0, 0, 0.1665], ["At", "18f", 0.0004, 0.3573, 0.4192]]}}, "values": {"formation_energy_eV_per_atom": -1.078, "energy_above_hull_meV_per_atom": 25, "band_gap_eV": 0.0, "states_at_fermi_level_per_eV_per_atom": 0.72, "unenhanced_sommerfeld_coefficient_mJ_per_K2_per_mol_of_atoms": 1.7, "density_g_per_cm3": 7.81, "volume_Å3_per_atom": 46.42, "magnetic_order": "ferromagnetic", "kind_of_order_is_decided_in_this_method": true, "net_moment_μB_per_formula_unit": 6.0, "formation_energy_with_spin_orbit_eV_per_atom": -1.003, "band_gap_with_spin_orbit_eV": 0.0, "states_at_fermi_level_with_spin_orbit_per_eV_per_atom": 1.18, "dimensions_of_bonding": 2, "is_polar": false, "nearest_neighbours_Å": {"Am–At": 3.19}, "neighbours": {"Am": "6 At at 3.19 Å [AmAt₆ octahedron, angles 87 to 93°]", "At": "2 Am at 3.19 Å (89° apart)"}, "lowest_mixture_of_other_formulas": [{"formula": "Am2At5", "space_group": "P2_1/m", "share_of_atoms": 0.875, "formation_energy_eV_per_atom": -1.247, "structure_is_by_analogy": true}, {"formula": "At", "share_of_atoms": 0.125}], "energy_above_that_mixture_meV_per_atom": 13}, "notes_on_the_results": {"notes": ["The strongest bonds, judged by their lengths, form layers, and the shortest contact between those is At–At at 4.25 Å.", "The formation energy is relative to double hcp Am (antiferromagnetic in r²SCAN+rVV10, unlike the real metal) and solid At₂ (a calculated form, as the solid has never been made).", "The crystal lies 25 meV per atom above another structure of this formula, one built by analogy with a form of PuI₃, in space group Cmcm. That structure has a formation energy of −1.103 eV per atom and 40.5 Å³ per atom, and is listed with 8 atoms in its primitive cell. On its own mesh of k-points, that structure's gap is zero in r²SCAN+rVV10 (a full calculation may find another magnetic order, and a gap that differs by about 1 eV).", "Astatine and americium have no stable isotopes, so this crystal is radioactive.", "Spin–orbit coupling's change in the states at the Fermi level is so large that it may come from a sharp peak in the density of states, and is then unreliable."]}, "run_times": {"relaxation_and_ground_state": ["r²SCAN+rVV10 single point (8 atoms, 25 k-points, spin-polarised): 99 s on 4 vCPUs (Intel Xeon).", "r²SCAN+rVV10 single point, 12 runs (spin-polarised, light settings): from 29 s (8 atoms, 100 k-points) to 2.5 min (32 atoms, 25 k-points) on 16 vCPUs (Intel Xeon), summing to 15 min.", "r²SCAN+rVV10 relaxation, 5 runs (spin-polarised): from 74 s (8 atoms, 320 k-points, 2 steps) to 34 min (32 atoms, 98 k-points, 5 steps) on 16 vCPUs, summing to 87 min.", "r²SCAN+rVV10 single point with band energies, 3 runs (8 atoms, 392 k-points, spin-polarised): from 97 s (bands at 32 k-points) to 2.6 min (bands at 38 k-points) on 16 vCPUs (Intel Xeon), summing to 6.1 min.", "r²SCAN+rVV10 single point with density of states (8 atoms, 4×4×4 k-mesh, 8×8×8 k-mesh for the density of states, spin-polarised): 53 s on 16 vCPUs (Intel Xeon).", "r²SCAN+rVV10+SOC single point with density of states (8 atoms, 4×4×4 k-mesh, 8×8×8 k-mesh for the density of states): 6.9 min on 16 vCPUs (Intel Xeon).", "Together these used 31 vCPU-hours."]}}